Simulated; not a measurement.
{"formula": "Ca2Pd3As", "space_group": "R-3m", "property": "orbital make-up of the electronic states", "method": {"name": "r²SCAN, with Löwdin's projections of the states", "program": "our DFT code", "known_error": "In our tests on 61 crystals, our DFT code and VASP agreed within 0.05 eV on a centre and 1 point on a share nine times in ten, but another choice of orbitals often changes a share by 10 to 60% of itself, and typically moves a centre by 0.1 eV, or by 0.3 for an early metal's d and 0.7 for a metal's p."}, "notes": ["Our DFT code projects the states on free atoms' orbitals, made orthogonal by Löwdin's method, and our own script averages over energy, so counts and shares are approximate.", "A shell's centre is the mean energy of the middle 80% of its filled states, over all its element's atoms, and its marks are the means around their 10% and 90% points. Its count includes its share of the bonds, so a formally empty shell has one too.", "Energies are from the Fermi level, and states are counted down to −12 eV, or −17 for As 4s and As 4p. A shell may have gaps between its marks, so its centre is a mean and needn't be a level. Weight in a distant band can pull a mark far out, and the centre too.", "Densities of states are of both spins, and are converged to about 5%, except beside narrow peaks and in dips. Those at the Fermi level are averaged over about 0.1 eV, so beside a steep edge they take in its tail.", "The rest of the states lies in shells that aren't named, such as most elements' outer s, or in no orbital, as between the atoms. Most metals' empty p shells aren't projected on, so their neighbours' counts and shares take in part of that weight.", "The empty d shell of Ca is projected on for the shares, and not for the counts.", "The d shell of Ca is wide enough to take in part of the neighbours' states, so its weight at the Fermi level can be too high."], "structure": {"cell": {"a": 5.559, "c": 12.626}, "sites": [["Ca", "6c", 0, 0, 0.3734], ["Pd", "9d", 0.5, 0, 0.5], ["As", "3a", 0, 0, 0]], "relaxed_in": "r²SCAN", "starting_structure": "a calculated one from the Alexandria database"}, "values": {"filled_shells": {"Pd 4d": {"electrons_per_atom": 9.4, "centre_eV": -3.3, "lower_mark_eV": -4.8, "upper_mark_eV": -1.9}, "As 4s": {"electrons_per_atom": 1.7, "centre_eV": -11.71, "lower_mark_eV": -12.4, "upper_mark_eV": -4.7}, "As 4p": {"electrons_per_atom": 3.9, "centre_eV": -4.18, "lower_mark_eV": -6.0, "upper_mark_eV": -1.2}}, "states_at_the_fermi_level_per_eV_per_atom": 0.4, "mean_states_per_eV_per_atom_in_ranges_from_the_fermi_level": {"−1.5 to 0 eV": 0.38, "−0.3 to 0 eV": 0.38, "0 to 0.3 eV": 0.48, "0 to 1.5 eV": 0.47}, "shares_at_the_fermi_level_percent": {"Ca 3d": 26, "Pd 4d": 23, "As 4p": 11, "As 4s": 6, "the rest": 34}, "states_at_the_fermi_level_per_eV_per_atom_of_its_element": {"Ca 3d": 0.31, "Pd 4d": 0.18, "As 4s": 0.14, "As 4p": 0.25}}, "ground_state": {"method": "r²SCAN", "program": "our DFT code", "energy_above_hull_meV_per_atom": 74, "magnetic_order": "none"}, "notes_on_the_results": {"notes": ["Within 1.5 eV of the Fermi level the density of states, per eV and atom and averaged over about 0.1 eV, is highest (0.55) at +0.50 eV. Within 1.5 eV of the Fermi level it is lowest (0.31) at −0.60 eV."]}, "run_times": {"this_property": ["Our DFT code, r²SCAN single point with density of states, 2 runs (6 atoms, 8×8×8 k-mesh, 15×15×15 k-mesh for the density of states): 14 to 15 s each on 16 vCPUs (AMD EPYC).", "Of these, the runs added for the analysis of the shells (methods run: r²SCAN) used 3.7 vCPU-minutes.", "Of these, the runs added for the analysis of the Fermi level (methods run: r²SCAN) used 4.0 vCPU-minutes.", "A calculation may also rest on runs that weren't added for it."]}}